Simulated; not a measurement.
{"material": "monolayer WSSe (Se side down) on Re(10-10)", "family": "contacts to monolayer semiconductors", "design": {"channel": "Se-down-WSSe", "contact": "Re", "face": "(10-10)"}, "system": "monolayer WSSe (Se side down) on Re(10-10)", "channel": "WSSe (Se side down)", "contact": "Re", "contact_structure": "hcp", "contact_face": "(10-10)", "method": "One unstrained sheet on a slab of the contact, relaxed in r²SCAN+rVV10 by our DFT code, with 0.1 eV of Gaussian smearing, from a structure that the learned potential PET-MAD had chosen and relaxed. The free sheet's HSE06 band edges, with spin–orbit shifts from r²SCAN in VASP, are placed by the electrostatic potential at the sheet's innermost atoms. The values are the cells' weighted mean.", "check_against_measurements": {"summary": "Against published spectra of 18 monolayers on clean conductors (such as those of Bruix et al.), hole barriers were 0.20 eV off (root mean square, and 0.64 at worst), and the change from one channel to another 0.13 eV off, while three monolayer transistors' electron barriers (Xing et al. and Liu et al.) were 0.16 to 0.63 eV under the calculated ones. The change from one contact to another is much less sure: in those spectra it was 0.23 eV off, no better than predicting no change (0.20), and in devices, mostly of thicker flakes that were calculated as one sheet, it was 0.34 eV off against 0.42, a gain that rests on one laboratory's series, with only 5 of 14 large calculated changes measured at half their size or more. One more measured contact gave no result, as its relaxation didn't settle. A later comparison, with one spectrum each of MoSSe, WSSe, PtTe₂, phosphorene, arsenene and PbI₂ (such as that of Sakano et al.), was worse: their hole barriers were 0.38 eV off (0.73 for phosphorene), and a change of channel 0.41 eV, against 0.73 for predicting none. Beyond those, only the dichalcogenides of Mo and W, PtSe₂, InSe and GaSe were compared. The other properties, the metallic compounds and most of the other contacts weren't.", "properties": {"electron barrier": {"bar": "missed, with an error of 0.23 eV in a change of contact in spectra, against 0.20 for predicting no change, though it met the bar in devices and, over all the spectra, for a change of channel", "least_change_taken_as_resolved": "0.45 eV"}, "hole barrier": {"bar": "missed, with an error of 0.23 eV in a change of contact in spectra, against 0.20 for predicting no change, though it met the bar in devices and, over all the spectra, for a change of channel", "least_change_taken_as_resolved": "0.45 eV"}}, "failed": {"a barrier's change between two contacts, against spectra": "an error in a change of 0.23 eV, against a bar of 0.40 and 0.20 for predicting no change, though it beat that against devices"}}, "limits": "This is an ideal, clean and static contact to an undoped sheet, unlike a metal that is evaporated straight onto one. The free sheet's edges are moved rigidly, which leaves out the contact's screening of the gap and the mixing of their states. Barriers read from transistors can be far lower. Only pure Fe, Co and Ni have spin, and no charge density wave is looked for. The sheet can shift one thin slab's work function by up to about 0.3 eV.", "notes": ["its edges are moved with the potential at its middle, so once carriers enter a band that lies on one side, the barriers can be off by about 0.3 eV"], "caution": "Some of these results are doubtful; see the notes after them.", "definitions": "The electron barrier is the sheet's conduction edge less the Fermi level, and the hole barrier the Fermi level less its valence edge. The spacing is between the two facing planes of atoms. The work of separation parts the two without letting either relax.", "free_sheet": {"structure": "Janus 2H", "lattice_A": [3.233, 3.233], "ionisation_energy_eV": 5.216, "electron_affinity_eV": 3.286}, "values": {"electron_barrier_eV": 0.883, "hole_barrier_eV": 1.047, "work_function_of_slab_underside_eV": 4.792, "vacuum_level_change_on_adding_sheet_eV": 0.065, "rigid_work_of_separation_J_per_m2": 1.308, "spacing_between_outer_planes_A": 2.459}, "cells": [{"contact_thickness": "8 planes", "contact_strains": [0.0175, -0.0318], "area_A2": 72.42, "weight": 0.5, "values": {"electron_barrier_eV": 0.893, "hole_barrier_eV": 1.037, "work_function_of_slab_underside_eV": 4.802, "vacuum_level_change_on_adding_sheet_eV": 0.065, "rigid_work_of_separation_J_per_m2": 1.321, "spacing_between_outer_planes_A": 2.456}, "largest_force_eV_per_A": 0.021, "structure_from_learned_potential": {"cell_A": [[0.0, 5.6, 0.0], [-12.932, 0.0, 0.0], [0.0, 0.0, 27.557]], "symbols": ["W", "S", "Se", "W", "S", "Se", "W", "S", "Se", "W", "S", "Se", "W", "S", "Se", "W", "S", "Se", "W", "S", "Se", "W", "S", "Se", "Re", "Re", "Re", "Re", "Re", "Re", "Re", "Re", "Re", "Re", "Re", "Re", "Re", "Re", "Re", "Re", "Re", "Re", "Re", "Re", "Re", "Re", "Re", "Re", "Re", "Re", "Re", "Re", "Re", "Re", "Re", "Re", "Re", "Re", "Re", "Re", "Re", "Re", "Re", "Re", "Re", "Re", "Re", "Re", "Re", "Re", "Re", "Re"], "positions_A": [[-9.748, 3.809, 19.008], [-9.732, 5.672, 20.548], [-9.678, 5.662, 17.304], [-11.331, 6.609, 18.996], [-11.342, 8.462, 20.556], [-11.394, 8.467, 17.31], [-6.496, 3.807, 18.993], [-6.497, 5.661, 20.554], [-6.499, 5.676, 17.313], [-8.108, 6.607, 19.029], [-8.117, 8.486, 20.536], [-8.14, 8.458, 17.298], [-3.249, 3.81, 19.011], [-3.265, 5.674, 20.548], [-3.318, 5.66, 17.303], [-4.888, 6.608, 19.028], [-4.879, 8.485, 20.538], [-4.852, 8.46, 17.298], [-0.032, 3.801, 19.04], [-0.031, 5.69, 20.532], [-0.031, 5.657, 17.302], [-1.663, 6.608, 18.997], [-1.653, 8.462, 20.557], [-1.609, 8.469, 17.315], [-8.592, 2.798, 14.848], [-4.336, 2.798, 14.85], [0.006, 2.799, 14.85], [-8.642, -0.003, 14.854], [-4.285, -0.004, 14.853], [0.001, 0.003, 14.843], [-6.463, 4.218, 14.059], [-2.15, 4.201, 14.066], [-10.776, 4.202, 14.065], [-6.464, 1.398, 14.064], [-2.154, 1.415, 14.062], [-10.772, 1.414, 14.062], [-8.621, 4.2, 12.509], [-4.311, 4.2, 12.509], [0.0, 4.2, 12.509], [-8.621, 1.4, 12.509], [-4.311, 1.4, 12.509], [0.0, 1.4, 12.509], [-6.466, 5.6, 11.711], [-2.155, 5.6, 11.711], [-10.777, 5.6, 11.711], [-6.466, 2.8, 11.711], [-2.155, 2.8, 11.711], [-10.777, 2.8, 11.711], [-8.621, 5.6, 10.069], [-4.311, 5.6, 10.069], [0.0, 5.6, 10.069], [-8.621, 2.8, 10.069], [-4.311, 2.8, 10.069], [0.0, 2.8, 10.069], [-6.466, 1.4, 9.246], [-2.155, 1.4, 9.246], [-10.777, 1.4, 9.246], [-6.466, 4.2, 9.246], [-2.155, 4.2, 9.246], [-10.777, 4.2, 9.246], [-8.621, 1.4, 7.657], [-4.311, 1.4, 7.657], [0.0, 1.4, 7.657], [-8.621, 4.2, 7.657], [-4.311, 4.2, 7.657], [0.0, 4.2, 7.657], [-6.466, 2.8, 7.0], [-2.155, 2.8, 7.0], [-10.777, 2.8, 7.0], [-6.466, 5.6, 7.0], [-2.155, 5.6, 7.0], [-10.777, 5.6, 7.0]]}, "structure_after_dft": {"cell_A": [[0.0, 5.6, 0.0], [-12.932, 0.0, 0.0], [0.0, 0.0, 27.557]], "symbols": ["W", "S", "Se", "W", "S", "Se", "W", "S", "Se", "W", "S", "Se", "W", "S", "Se", "W", "S", "Se", "W", "S", "Se", "W", "S", "Se", "Re", "Re", "Re", "Re", "Re", "Re", "Re", "Re", "Re", "Re", "Re", "Re", "Re", "Re", "Re", "Re", "Re", "Re", "Re", "Re", "Re", "Re", "Re", "Re", "Re", "Re", "Re", "Re", "Re", "Re", "Re", "Re", "Re", "Re", "Re", "Re", "Re", "Re", "Re", "Re", "Re", "Re", "Re", "Re", "Re", "Re", "Re", "Re"], "positions_A": [[-9.759, 3.806, 19.004], [-9.732, 5.67, 20.532], [-9.686, 5.669, 17.29], [-11.332, 6.622, 18.994], [-11.347, 8.464, 20.548], [-11.391, 8.47, 17.267], [-6.496, 3.832, 19.001], [-6.497, 5.664, 20.568], [-6.5, 5.673, 17.28], [-8.093, 6.594, 19.03], [-8.121, 8.486, 20.524], [-8.132, 8.466, 17.309], [-3.233, 3.804, 19.007], [-3.262, 5.672, 20.531], [-3.305, 5.669, 17.293], [-4.902, 6.595, 19.029], [-4.872, 8.485, 20.525], [-4.858, 8.466, 17.308], [-0.032, 3.79, 19.033], [-0.03, 5.69, 20.518], [-0.029, 5.663, 17.308], [-1.658, 6.624, 18.994], [-1.645, 8.463, 20.55], [-1.604, 8.47, 17.267], [-8.573, 2.798, 14.816], [-4.363, 2.798, 14.819], [0.003, 2.793, 14.875], [-8.672, -0.005, 14.851], [-4.256, -0.004, 14.847], [-0.003, -0.001, 14.801], [-6.466, 4.224, 14.04], [-2.156, 4.211, 14.05], [-10.776, 4.212, 14.049], [-6.466, 1.406, 14.052], [-2.155, 1.418, 14.044], [-10.778, 1.417, 14.045], [-8.621, 4.2, 12.493], [-4.311, 4.2, 12.493], [0.0, 4.2, 12.493], [-8.621, 1.4, 12.493], [-4.311, 1.4, 12.493], [0.0, 1.4, 12.493], [-6.466, 5.6, 11.71], [-2.155, 5.6, 11.71], [-10.777, 5.6, 11.71], [-6.466, 2.8, 11.71], [-2.155, 2.8, 11.71], [-10.777, 2.8, 11.71], [-8.621, 5.6, 10.079], [-4.311, 5.6, 10.079], [0.0, 5.6, 10.079], [-8.621, 2.8, 10.079], [-4.311, 2.8, 10.079], [0.0, 2.8, 10.079], [-6.466, 1.4, 9.299], [-2.155, 1.4, 9.299], [-10.777, 1.4, 9.299], [-6.466, 4.2, 9.299], [-2.155, 4.2, 9.299], [-10.777, 4.2, 9.299], [-8.621, 1.4, 7.7], [-4.311, 1.4, 7.7], [0.0, 1.4, 7.7], [-8.621, 4.2, 7.7], [-4.311, 4.2, 7.7], [0.0, 4.2, 7.7], [-6.466, 2.8, 7.015], [-2.155, 2.8, 7.015], [-10.777, 2.8, 7.015], [-6.466, 5.6, 7.015], [-2.155, 5.6, 7.015], [-10.777, 5.6, 7.015]]}}, {"contact_thickness": "10 planes", "contact_strains": [0.0175, -0.0318], "area_A2": 72.42, "weight": 0.5, "values": {"electron_barrier_eV": 0.873, "hole_barrier_eV": 1.057, "work_function_of_slab_underside_eV": 4.783, "vacuum_level_change_on_adding_sheet_eV": 0.065, "rigid_work_of_separation_J_per_m2": 1.295, "spacing_between_outer_planes_A": 2.462}, "largest_force_eV_per_A": 0.033, "structure_from_learned_potential": {"cell_A": [[0.0, 5.6, 0.0], [-12.932, 0.0, 0.0], [0.0, 0.0, 29.968]], "symbols": ["W", "S", "Se", "W", "S", "Se", "W", "S", "Se", "W", "S", "Se", "W", "S", "Se", "W", "S", "Se", "W", "S", "Se", "W", "S", "Se", "Re", "Re", "Re", "Re", "Re", "Re", "Re", "Re", "Re", "Re", "Re", "Re", "Re", "Re", "Re", "Re", "Re", "Re", "Re", "Re", "Re", "Re", "Re", "Re", "Re", "Re", "Re", "Re", "Re", "Re", "Re", "Re", "Re", "Re", "Re", "Re", "Re", "Re", "Re", "Re", "Re", "Re", "Re", "Re", "Re", "Re", "Re", "Re", "Re", "Re", "Re", "Re", "Re", "Re", "Re", "Re", "Re", "Re", "Re", "Re"], "positions_A": [[-11.292, 1.01, 21.408], [-11.303, 2.862, 22.968], [-11.352, 2.869, 19.724], [-12.925, 3.801, 21.452], [-12.925, 5.691, 22.944], [-12.925, 5.658, 19.713], [-8.068, 1.007, 21.439], [-8.078, 2.886, 22.948], [-8.104, 2.859, 19.709], [-9.708, 3.809, 21.422], [-9.692, 5.674, 22.96], [-9.64, 5.662, 19.715], [-4.849, 1.008, 21.44], [-4.84, 2.886, 22.948], [-4.816, 2.86, 19.708], [-6.458, 3.807, 21.404], [-6.459, 5.661, 22.965], [-6.458, 5.675, 19.724], [-1.625, 1.009, 21.408], [-1.614, 2.863, 22.968], [-1.566, 2.869, 19.724], [-3.209, 3.809, 21.42], [-3.225, 5.673, 22.959], [-3.28, 5.661, 19.714], [-8.591, 2.798, 17.259], [-4.335, 2.798, 17.258], [0.003, 2.798, 17.259], [-8.643, -0.003, 17.264], [-4.285, -0.004, 17.263], [0.004, 0.003, 17.254], [-6.463, 4.218, 16.466], [-2.15, 4.201, 16.474], [-10.776, 4.201, 16.473], [-6.464, 1.398, 16.472], [-2.153, 1.414, 16.47], [-10.772, 1.414, 16.47], [-8.621, 4.2, 14.919], [-4.311, 4.2, 14.919], [0.0, 4.2, 14.919], [-8.621, 1.4, 14.919], [-4.311, 1.4, 14.919], [0.0, 1.4, 14.919], [-6.466, 5.6, 14.112], [-2.155, 5.6, 14.112], [-10.777, 5.6, 14.112], [-6.466, 2.8, 14.112], [-2.155, 2.8, 14.112], [-10.777, 2.8, 14.112], [-8.621, 5.6, 12.484], [-4.311, 5.6, 12.484], [0.0, 5.6, 12.484], [-8.621, 2.8, 12.484], [-4.311, 2.8, 12.484], [0.0, 2.8, 12.484], [-6.466, 1.4, 11.697], [-2.155, 1.4, 11.697], [-10.777, 1.4, 11.697], [-6.466, 4.2, 11.697], [-2.155, 4.2, 11.697], [-10.777, 4.2, 11.697], [-8.621, 1.4, 10.07], [-4.311, 1.4, 10.07], [0.0, 1.4, 10.07], [-8.621, 4.2, 10.07], [-4.311, 4.2, 10.07], [0.0, 4.2, 10.07], [-6.466, 2.8, 9.246], [-2.155, 2.8, 9.246], [-10.777, 2.8, 9.246], [-6.466, 5.6, 9.246], [-2.155, 5.6, 9.246], [-10.777, 5.6, 9.246], [-8.621, 2.8, 7.655], [-4.311, 2.8, 7.655], [0.0, 2.8, 7.655], [-8.621, 5.6, 7.655], [-4.311, 5.6, 7.655], [0.0, 5.6, 7.655], [-6.466, 4.2, 7.0], [-2.155, 4.2, 7.0], [-10.777, 4.2, 7.0], [-6.466, 1.4, 7.0], [-2.155, 1.4, 7.0], [-10.777, 1.4, 7.0]]}, "structure_after_dft": {"cell_A": [[0.0, 5.6, 0.0], [-12.932, 0.0, 0.0], [0.0, 0.0, 29.968]], "symbols": ["W", "S", "Se", "W", "S", "Se", "W", "S", "Se", "W", "S", "Se", "W", "S", "Se", "W", "S", "Se", "W", "S", "Se", "W", "S", "Se", "Re", "Re", "Re", "Re", "Re", "Re", "Re", "Re", "Re", "Re", "Re", "Re", "Re", "Re", "Re", "Re", "Re", "Re", "Re", "Re", "Re", "Re", "Re", "Re", "Re", "Re", "Re", "Re", "Re", "Re", "Re", "Re", "Re", "Re", "Re", "Re", "Re", "Re", "Re", "Re", "Re", "Re", "Re", "Re", "Re", "Re", "Re", "Re", "Re", "Re", "Re", "Re", "Re", "Re", "Re", "Re", "Re", "Re", "Re", "Re"], "positions_A": [[-11.295, 1.028, 21.397], [-11.308, 2.87, 22.952], [-11.351, 2.878, 19.673], [-12.923, 3.798, 21.437], [-12.924, 5.697, 22.923], [-12.924, 5.67, 19.709], [-8.054, 1.001, 21.433], [-8.082, 2.892, 22.929], [-8.094, 2.873, 19.71], [-9.72, 3.812, 21.409], [-9.692, 5.677, 22.935], [-9.649, 5.676, 19.693], [-4.861, 1.001, 21.433], [-4.833, 2.892, 22.928], [-4.822, 2.873, 19.71], [-6.458, 3.837, 21.405], [-6.458, 5.67, 22.971], [-6.457, 5.68, 19.686], [-1.621, 1.028, 21.397], [-1.607, 2.87, 22.951], [-1.563, 2.877, 19.673], [-3.196, 3.812, 21.408], [-3.223, 5.677, 22.935], [-3.267, 5.676, 19.692], [-8.581, 2.796, 17.217], [-4.35, 2.796, 17.216], [-0.0, 2.792, 17.268], [-8.664, -0.006, 17.244], [-4.268, -0.006, 17.245], [0.0, -0.002, 17.199], [-6.466, 4.226, 16.441], [-2.157, 4.213, 16.45], [-10.774, 4.213, 16.45], [-6.466, 1.407, 16.452], [-2.156, 1.42, 16.446], [-10.776, 1.421, 16.446], [-8.621, 4.2, 14.896], [-4.311, 4.2, 14.896], [0.0, 4.2, 14.896], [-8.621, 1.4, 14.896], [-4.311, 1.4, 14.896], [0.0, 1.4, 14.896], [-6.466, 5.6, 14.107], [-2.155, 5.6, 14.107], [-10.777, 5.6, 14.107], [-6.466, 2.8, 14.107], [-2.155, 2.8, 14.107], [-10.777, 2.8, 14.107], [-8.621, 5.6, 12.49], [-4.311, 5.6, 12.49], [0.0, 5.6, 12.49], [-8.621, 2.8, 12.49], [-4.311, 2.8, 12.49], [0.0, 2.8, 12.49], [-6.466, 1.4, 11.712], [-2.155, 1.4, 11.712], [-10.777, 1.4, 11.712], [-6.466, 4.2, 11.712], [-2.155, 4.2, 11.712], [-10.777, 4.2, 11.712], [-8.621, 1.4, 10.084], [-4.311, 1.4, 10.084], [0.0, 1.4, 10.084], [-8.621, 4.2, 10.084], [-4.311, 4.2, 10.084], [0.0, 4.2, 10.084], [-6.466, 2.8, 9.306], [-2.155, 2.8, 9.306], [-10.777, 2.8, 9.306], [-6.466, 5.6, 9.306], [-2.155, 5.6, 9.306], [-10.777, 5.6, 9.306], [-8.621, 2.8, 7.715], [-4.311, 2.8, 7.715], [0.0, 2.8, 7.715], [-8.621, 5.6, 7.715], [-4.311, 5.6, 7.715], [0.0, 5.6, 7.715], [-6.466, 4.2, 7.02], [-2.155, 4.2, 7.02], [-10.777, 4.2, 7.02], [-6.466, 1.4, 7.02], [-2.155, 1.4, 7.02], [-10.777, 1.4, 7.02]]}}], "notes_on_the_results": {"notes": ["the sheet is polar, so its ionisation energy and affinity are those of the side that faces the contact; on the free sheet's far side the vacuum level differs from that side's by +0.71 eV, in r²SCAN", "the sheet is chemically bound, by over 1 J/m², so mixed states may lie in its gap, and the barriers only say where the free sheet's edges would lie"]}, "run_times": ["starting structure from the learned potential PET-MAD, 2 runs (72 to 84 atoms): 39 to 51 s each on 16 vCPUs (AMD EPYC).", "r²SCAN+rVV10 relaxation in our DFT code, 2 runs (72 to 84 atoms): 371 to 861 s each on 16 vCPUs (AMD EPYC, Intel Xeon).", "r²SCAN+rVV10 single point in our DFT code, 2 runs (72 to 84 atoms): 126 to 202 s each on 60 vCPUs (AMD EPYC).", "r²SCAN+rVV10 single points on the whole and its two parts in our DFT code, 2 runs (72 to 84 atoms): 321 to 356 s each on 16 vCPUs (AMD EPYC, Intel Xeon)."]}